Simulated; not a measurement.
{"formula": "RbNaMg2As2", "space_group": "P4mm", "property": "orbital make-up of the electronic states", "method": {"name": "r²SCAN+rVV10, with Löwdin's projections of the states", "program": "our DFT code", "known_error": "In our tests on 61 crystals, our DFT code and VASP agreed within 0.05 eV on a centre and 1 point on a share nine times in ten, but another choice of orbitals often changes a share by 10 to 60% of itself, and typically moves a centre by 0.1 eV, or by 0.3 for an early metal's d and 0.7 for a metal's p."}, "notes": ["Our DFT code projects the states on free atoms' orbitals, made orthogonal by Löwdin's method, and our own script averages over energy, so counts and shares are approximate.", "A shell's centre is the mean energy of the middle 80% of its filled states, over all its element's atoms, and its marks are the means around their 10% and 90% points. Its count includes its share of the bonds, so a formally empty shell has one too.", "Energies are from the valence-band top, and states are counted down to −17 eV. A shell may have gaps between its marks, so its centre is a mean and needn't be a level. Weight in a distant band can pull a mark far out, and the centre too.", "The shares of the highest filled and the lowest empty state are means over any states that are degenerate with them. Those within 0.3 eV can differ, since a flatter band nearby can outweigh that state.", "These states are calculated without spin–orbit coupling, which would split Rb 4p.", "The remaining notes are on the crystal's structure and ground state.", "The gap in r²SCAN+rVV10 is typically 20 to 30% too narrow, by our tests."], "caution": "Some of these results are doubtful; see the notes after them.", "structure": {"cell": {"a": 4.47, "c": 7.922}, "sites": [["Rb", "1a", 0, 0, 0], ["Na", "1b", 0.5, 0.5, 0.3125], ["Mg", "2c", 0.5, 0, 0.6262], ["As", "1a", 0, 0, 0.4315], ["As", "1b", 0.5, 0.5, 0.8108]], "relaxed_in": "r²SCAN+rVV10", "starting_structure": "a calculated one from the Open Quantum Materials Database"}, "values": {"filled_shells": {"Rb 4p": {"electrons_per_atom": 6.0, "centre_eV": -11.39, "lower_mark_eV": -11.5, "upper_mark_eV": -11.0}, "As 4s": {"electrons_per_atom": 1.8, "centre_eV": -9.55, "lower_mark_eV": -10.2, "upper_mark_eV": -7.5}, "As 4p": {"electrons_per_atom": 4.9, "centre_eV": -1.42, "lower_mark_eV": -3.1, "upper_mark_eV": -0.3}}, "shares_within_0.3_eV_of_the_valence_band_top_percent": {"As 4p": 95, "the rest": 5}, "shares_within_0.3_eV_of_the_conduction_band_bottom_percent": {"As 4s": 25, "As 4p": 10, "the rest": 65}, "shares_of_the_highest_filled_state_percent": {"As 4p": 97, "the rest": 3}, "shares_of_the_lowest_empty_state_percent": {"As 4s": 30, "As 4p": 2, "the rest": 68}}, "ground_state": {"method": "r²SCAN+rVV10", "program": "our DFT code", "energy_above_hull_meV_per_atom": 32, "magnetic_order": "none"}, "notes_on_the_results": {"notes": ["The highest energy at which Rb 4p holds most of the states is −11.22 eV, and the next band begins 0.80 eV above that.", "The rest of the states lies in shells that aren't named, such as most elements' outer s, or in no orbital, as between the atoms. At the conduction-band bottom it is so large that the named shells are a poor description. Most metals' empty p shells aren't projected on, so their neighbours' counts and shares take in part of that weight."]}, "run_times": {"this_property": ["Our DFT code, r²SCAN+rVV10 single point with density of states (6 atoms, 144 k-points, 1,183-point k-mesh for the density of states): 19 s on 16 vCPUs (Intel Xeon)."]}}